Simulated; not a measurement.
{"formula": "PdAuF5", "space_group": "C2/c", "property": "orbital make-up of the electronic states", "method": {"name": "r²SCAN, with Löwdin's projections of the states", "program": "our DFT code", "known_error": "In our tests on 61 crystals, our DFT code and VASP agreed within 0.05 eV on a centre and 1 point on a share nine times in ten, but another choice of orbitals often changes a share by 10 to 60% of itself, and typically moves a centre by 0.1 eV, or by 0.3 for an early metal's d and 0.7 for a metal's p."}, "notes": ["Our DFT code projects the states on free atoms' orbitals, made orthogonal by Löwdin's method, and our own script averages over energy, so counts and shares are approximate.", "A shell's centre is the mean energy of the middle 80% of its filled states, over all its element's atoms, and its marks are the means around their 10% and 90% points. Its count includes its share of the bonds, so a formally empty shell has one too.", "What a shell has below the lowest energy that is counted, as in the 2s bands of N, O and F, is left out, so its count can be short.", "Energies are from the valence-band top, and states are counted down to −12 eV. A shell may have gaps between its marks, so its centre is a mean and needn't be a level. Weight in a distant band can pull a mark far out, and the centre too.", "The shares of the highest filled and the lowest empty state are means over any states that are degenerate with them. Those within 0.3 eV can differ, since a flatter band nearby can outweigh that state.", "The rest of the states lies in shells that aren't named, such as most elements' outer s, or in no orbital, as between the atoms. Most metals' empty p shells aren't projected on, so their neighbours' counts and shares take in part of that weight.", "These states are calculated without spin–orbit coupling, which would split Au 5d, and could mix or swap the make-up of the band edges.", "The remaining notes are on the crystal's structure and ground state.", "The ground state's band edges weren't searched for again with spin–orbit coupling, so its gap with that may be too wide. The ground state's two gaps alone don't show whether spin–orbit coupling has inverted the bands.", "With spin–orbit coupling a gap in r²SCAN is usually too narrow, unless the bands are inverted, so it needn't be nearer the real one than the gap without.", "r²SCAN can choose the wrong magnetic order, or give one to a crystal that really has none."], "caution": "The crystal's structure or ground state is in some doubt; see the notes after the results.", "values": {"filled_shells": {"Pd 4d": {"electrons_per_atom": 7.9, "centre_eV": -3.27, "lower_mark_eV": -6.7, "upper_mark_eV": -0.9}, "Au 5d": {"electrons_per_atom": 9.2, "centre_eV": -2.34, "lower_mark_eV": -5.6, "upper_mark_eV": -0.9}, "F 2p": {"electrons_per_atom": 5.6, "centre_eV": -4.35, "lower_mark_eV": -6.6, "upper_mark_eV": -1.7}}, "shares_within_0.3_eV_of_the_valence_band_top_percent": {"Au 5d": 37, "F 2p": 35, "Pd 4d": 23, "the rest": 5}, "shares_within_0.3_eV_of_the_conduction_band_bottom_percent": {"Pd 4d": 46, "F 2p": 32, "Au 5d": 15, "the rest": 7}, "shares_of_the_highest_filled_state_percent": {"Au 5d": 58, "F 2p": 39, "the rest": 3}, "shares_of_the_lowest_empty_state_percent": {"Pd 4d": 42, "F 2p": 32, "Au 5d": 19, "the rest": 7}}, "structure": {"cell": {"a": 6.106, "b": 9.678, "c": 7.62, "beta": 102.6}, "sites": [["Pd", "4a", 0, 0, 0], ["Au", "4e", 0, 0.3608, 0.25], ["F", "4e", 0, 0.925, 0.25], ["F", "8f", 0.0597, 0.1972, 0.4288], ["F", "8f", 0.1737, 0.4792, 0.9238]], "relaxed_in": "r²SCAN", "starting_structure": "a calculated one from the Alexandria database"}, "ground_state": {"method": "r²SCAN", "program": "our DFT code", "energy_above_hull_meV_per_atom": 109, "magnetic_order": "antiferromagnetic"}, "notes_on_the_results": {"notes": ["The remaining notes are on the crystal's structure and ground state.", "Without a U, the gap in r²SCAN of a compound with moments on an open d shell can be several times too narrow."]}, "run_times": {"this_property": ["Our DFT code, r²SCAN single point with density of states (28 atoms, 60 k-points, 480-point k-mesh for the density of states, spin-polarised): 2.6 min on 16 vCPUs (AMD EPYC)."]}}